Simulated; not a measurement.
{"formula": "AgAu6", "space_group": "R-3", "property": "relaxed structure and formation energy", "method": {"name": "r²SCAN", "program": "dft", "known_error": "On alloys and other crystals with few anions or none in our tests, it missed measured formation enthalpies by 0.05 eV per atom and volumes by 1.5% on average. Its competing phases and elements may have used any of our builds. Put on one zero, their energies agreed within 0.13 meV per atom in nine of ten, but about one magnetic run in fifty ended in another state."}, "notes": ["A learned potential took the relaxation's first steps, and DFT finished it. No distortion of lower symmetry was looked for, except any that an order of spins or orbitals brings, so the crystal may be unstable against one.", "The values with spin–orbit coupling rest on a further run, with no atom moved. All the others leave it out.", "The hull is built from a list of measured and predicted phases of these elements, in the same method. Most of those were relaxed by a learned potential and then loosely by DFT, which in a few left the potential's cell as it was.", "In our tests the cohesive energies of 22 transition metals missed by 0.4 eV per atom on average, and a compound carries its elements' errors in proportion.", "The states at the Fermi level are averaged over about 0.1 eV.", "The formation energy is relative to fcc Ag and fcc Au.", "Our list of phases has no other structure of this formula, so none was compared."], "caution": "Some of these results are doubtful; see the notes after them.", "structure": {"cell": {"a": 12.29, "c": 2.825}, "sites": [["Ag", "3a", 0, 0, 0], ["Au", "18f", 0.0501, 0.8112, 0.6466]], "relaxed_in": "r²SCAN", "before_relaxation": {"source": "a calculated one from the Alexandria database", "space_group": "R-3", "cell": {"a": 12.34, "c": 2.879}, "sites": [["Ag", "3a", 0, 0, 0], ["Au", "18f", 0.0495, 0.8108, 0.6525]]}}, "values": {"formation_energy_eV_per_atom": -0.006, "energy_above_hull_meV_per_atom": 30, "cohesive_energy_eV_per_atom": 3.35, "band_gap_eV": 0.0, "states_at_fermi_level_per_eV_per_atom": 0.27, "unenhanced_sommerfeld_coefficient_mJ_per_K2_per_mol_of_atoms": 0.63, "density_g_per_cm3": 17.39, "volume_Å3_per_atom": 17.59, "magnetic_order": "none", "formation_energy_with_spin_orbit_eV_per_atom": -0.004, "band_gap_with_spin_orbit_eV": 0.0, "states_at_fermi_level_with_spin_orbit_per_eV_per_atom": 0.27, "dimensions_of_bonding": 3, "is_polar": false, "nearest_neighbours_Å": {"Au–Au": 2.81, "Ag–Ag": 2.82}, "neighbours": {"Ag": "2 Ag at 2.82 Å and 12 Au (6 at 2.86 and 6 at 3.24 Å)", "Au": "12 Au at 2.81 to 3.34 Å and 2 Ag at 2.86 and 3.24 Å"}, "lowest_mixture_of_other_formulas": [{"formula": "AgAu8", "space_group": "I4/mmm", "share_of_atoms": 0.771, "formation_energy_eV_per_atom": -0.028, "structure_is_from": "Alexandria"}, {"formula": "AgAu3", "space_group": "Pm-3m", "share_of_atoms": 0.229, "formation_energy_eV_per_atom": -0.06, "structure_is_from": "the Materials Project"}], "energy_above_that_mixture_meV_per_atom": 30}, "notes_on_the_results": {"notes": ["In a separate calculation of its elastic constants at 0 K, a strain lowered the structure's energy, so it came out mechanically unstable. These values are for it undistorted.", "The relaxed crystal is itself among the listed phases, one from Alexandria.", "No lower state came from starting with parallel spins."]}, "run_times": {"relaxation_and_ground_state": ["The learned potential PET-MAD, first guess at the structure, which DFT may not use (7 atoms): 12 s on 4 vCPUs (AMD EPYC).", "r²SCAN single point, 5 runs (7 atoms): from 9 s (270 k-points, light settings) to 23 s (864 k-points) on 4 vCPUs (AMD EPYC), summing to 77 s.", "r²SCAN relaxation, 2 runs (7 atoms, 5 steps): 8 s (350 k-points) and 12 s (864 k-points) on 16 vCPUs (AMD EPYC).", "r²SCAN single point with band energies (7 atoms, 448 k-points, bands at 354 k-points): 11 s on 16 vCPUs (AMD EPYC).", "r²SCAN single point with density of states (7 atoms, 160 k-points, 1,280-point k-mesh for the density of states): 5 s on 16 vCPUs (AMD EPYC).", "r²SCAN+SOC single point with density of states (7 atoms, 160 k-points, 1,280-point k-mesh for the density of states): 23 s on 16 vCPUs (AMD EPYC).", "Together these used 22 vCPU-minutes."]}}